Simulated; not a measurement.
{"formula": "OsS2", "space_group": "Pa-3", "property": "relaxed structure and ground state", "method": {"name": "vdW-DF-cx", "program": "VASP 6.6.1", "in_general": "The crystal is relaxed with density functional theory in VASP, a plane-wave PAW code, using vdW-DF-cx, a nonlocal van der Waals functional, with spin. DFT starts from a learned potential's guess (PET-MAD or PET-OMat) where that lies near the starting structure, and from the starting structure too where the guess goes far. A few collinear magnetic orders are tried wherever a moment survives, and the relaxation keeps the starting symmetry unless such an order lowers it. All this is at 0 K, for perfectly ordered crystals, without zero-point energy, spin–orbit coupling or a Hubbard U. VASP gives the energies, forces and stresses, and our own optimiser moves the atoms and the cell, with the stress corrected for the finite cutoff."}, "values": {"volume_Å3_per_atom": 14.83, "density_g_per_cm3": 9.49, "formation_energy_eV_per_atom": -0.488, "band_gap_eV": 0.0, "magnetic_order": "none"}, "structure": {"cell": {"a": 5.625}, "sites": [["Os", "4a", 0, 0, 0], ["S", "8c", 0.3833, 0.3833, 0.3833]], "relaxed_in": "vdW-DF-cx", "starting_structure": "a measured one from the Crystallography Open Database", "before_relaxation": {"space_group": "Pa-3", "cell": {"a": 5.619}, "sites": [["Os", "4a", 0, 0, 0], ["S", "8c", 0.3862, 0.3862, 0.3862]]}}, "measured": ["Measured at an unlisted temperature: a = 5.619 Å (Stingl et al., Zeitschrift für Kristallographie, 1992; COD 9008419). The relaxed volume is 0.3% larger. In the measured cell, the relaxed fractional coordinates put every atom within 0.03 Å of its measured place."], "notes_on_the_results": {"notes": ["Relaxed OsS₂: space group Pa-3, 12 atoms in the primitive cell, 14.83 Å³ per atom, 9.49 g/cm³", "Neighbours: Os has 6 S at 2.35 Å [OsS₆ octahedron, angles 86 to 94°]. S has 1 S at 2.27 Å and 3 Os at 2.35 Å. The shortest Os–Os distance is 3.98 Å.", "Formation energy: −0.488 eV per atom, from hcp Os (space group P6_3/mmc) and orthorhombic S₈ (space group Fddd).", "Magnetism: no moments. No lower state came from starting with parallel spins.", "Band gap (vdW-DF-cx): none, as the valence and conduction bands overlap, by at least 0.18 eV. The density of states at the Fermi level, averaged over about 0.1 eV, is 0.03 per eV per atom."]}, "run_times": {"this_calculation": ["VASP, vdW-DF-cx single point, 4 runs (12 atoms): from 27 s (128 k-points, light settings) to 43 s (128 k-points, spin-polarised, light settings) on 16 vCPUs, summing to 2.4 min.", "The learned potential PET-OMat, finite-difference Hessian to precondition DFT's relaxation (12 atoms): 14 s on 4 vCPUs (Intel Xeon).", "VASP, vdW-DF-cx relaxation (12 atoms, 108 k-points, 4 steps): 1.7 min on 16 vCPUs (AMD EPYC).", "VASP, vdW-DF-cx single point with band energies (12 atoms, 250 k-points, bands at 226 k-points): 2.4 min on 16 vCPUs (Intel Xeon).", "Together these used 1.7 vCPU-hours."]}}